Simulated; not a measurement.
{"material": "amorphous SiO₂/largely crystalline HfO₂ with an oxide layer of 75% Li and 25% Eu", "family": "dipole layers between amorphous silica and largely crystalline hafnia", "design": {"dopant": "Li", "codopant": "Eu", "share": 25}, "added_cations_1e14_per_cm2": {"Eu": 1.81, "Li": 5.44}, "method": "Learned potentials made this structure. NEP89 quenched the two films, and PET-MAD relaxed them, and then, with every mass set to 25 u, melted the middle of the stack at 5000 K, held it at 3200 K for 4.5 ps, cooled it to 1400 K in 9 ps and then to 100 K, and relaxed it. r²SCAN in VASP at 420 eV (PAW, Γ point, dipole correction) then relaxed it for up to 12 steps, towards 0.12 eV/Å. Atoms tagged 0 stayed where the potentials put them, and those tagged 2 moved as one body. A threshold shift is the vacuum step of a blank, which is the same stack with a layer of HfO₂, less this stack's. The learned potential is poor for open 4f shells, so it melted Y in place of Eu, and only the DFT relaxation tells the two apart. There Eu is trivalent, with its 4f electrons held in the core, so their levels are left out of the gap. Our DFT code has no PAW file of Eu, Gd or Yb with 4f in the core, so VASP calculated these cells. The undoped ones are our DFT code's.", "check_against_measurements": "This method missed its check: for six elements, differences between mean shifts were 0.32 V off, where 0.25 was allowed and predicting no change gives 0.44. That supports a large change's direction, and not its size. The other quantities are unchecked. No measured shift was compared for Eu. No measured shift was compared for Li.", "limits": "There is no silicon channel, gate metal or fixed charge, and the layer was put at the interface by hand. The potentials have no explicit long-range electrostatics. PET-MAD's energies favour large dipoles more than r²SCAN's do, so it probably exaggerates differences between layers. The slab's free faces can set its gap. The melt's height is fixed by an assumed volume for each oxide, which the added thickness mostly repeats.", "note": "This is one small glass. Its step scatters from glass to glass by 0.6 to 1.2 V, depending on the layer, so only the mean of many is a prediction. A state's shares are of its weight inside VASP's PAW spheres, and another division would give other shares.", "zero_of_the_shifts": "The blank only adds HfO₂ to HfO₂, which should shift nothing, yet its vacuum step lies 0.26 ± 0.05 V from that of the stack with no layer, for an unknown cause. So the zero of these shifts is unsure by about that much, and those from the blank were mostly more negative than the measured ones.", "threshold_shift_of_all_cells_V": {"mean": -0.708, "standard_error": 0.075, "cells": 128, "mean_from_the_stack_with_no_layer": -0.443}, "r2SCAN": {"vacuum_step_hafnia_less_silica_eV": -1.637, "slab_gap_eV": 4.362, "highest_filled_state_shares": {"Si": 0.0, "O": 0.94, "Hf": 0.06, "Li": 0.0, "Eu": 0.0}, "lowest_empty_state_shares": {"Si": 0.0, "O": 0.13, "Hf": 0.84, "Li": 0.0, "Eu": 0.03}, "threshold_shift_V": -0.765, "largest_force_left_eV_per_angstrom": 0.118, "dopants": {"Eu": {"effective_coordination_number": 4.78, "oxygen_bond_angstrom": 2.276, "share_of_its_oxygens_on_Si": 0.8, "share_of_its_oxygens_on_Hf": 0.3}, "Li": {"effective_coordination_number": 3.1, "oxygen_bond_angstrom": 1.958, "share_of_its_oxygens_on_Si": 0.42, "share_of_its_oxygens_on_Hf": 0.68}}, "Si_O_Si_bridges": 40, "oxygens_on_one_Si": 16, "O_O_bonds": 0}, "structure_from_the_learned_potentials": {"cell_angstrom": [10.5, 10.5, 28.0], "elements": "Si O O O O O Si Si Si O O Si O O O O Si O Si O O Si Si O O O Si O O Si O O Si Si O Si O Si O O Si Si Si O O O O O Si O O O O O O O O O Si O O O Si O Si O Si O O O Si O Hf Hf Hf O O O O O O O O O O O O Hf Hf Hf O O Hf Hf Hf O Hf Hf O Hf Hf O O O O O Hf O O O Hf Hf O Hf O O O Hf O Hf O O O O O O O O Hf O O O O O O Hf Hf Hf O Hf O O O O Li O O Li O O Li Li Li Eu Li O Eu O", "tags": "11100010111010010101100000010100011110001100100101010010101101101001010122221122211221111112112221212121112211112111221221111222221221212221112211111111111111", "positions_angstrom": [[9.714, 6.548, 10.729], [8.973, 5.39, 9.867], [5.4, 9.262, 10.272], [1.648, 9.165, 5.635], [3.771, 7.743, 5.257], [7.476, 1.032, 5.898], [3.519, 9.373, 13.841], [8.667, 5.42, 8.311], [1.68, 4.614, 13.846], [2.788, 10.141, 10.367], [5.959, 3.59, 11.121], [5.131, 8.196, 6.044], [6.882, 1.754, 12.833], [7.151, 5.95, 8.191], [3.136, 3.356, 7.2], [1.991, 6.043, 14.617], [9.757, 3.975, 6.289], [2.245, 8.666, 14.652], [4.71, 3.02, 7.172], [3.756, 2.285, 11.055], [1.944, 4.307, 9.419], [0.182, 9.459, 6.251], [2.316, 7.725, 5.953], [6.136, 0.165, 7.92], [9.752, 8.157, 5.914], [8.655, 4.036, 7.478], [6.038, 0.501, 6.361], [8.923, 1.797, 14.46], [9.465, 2.635, 5.484], [1.311, 4.351, 10.951], [4.958, 1.707, 6.234], [1.26, 6.576, 5.534], [10.224, 6.617, 6.099], [3.827, 9.002, 10.722], [4.853, 9.102, 14.682], [5.163, 2.397, 10.282], [8.793, 6.767, 12.019], [5.891, 5.716, 7.202], [1.317, 1.88, 8.502], [0.708, 3.971, 7.006], [6.39, 10.301, 9.484], [6.463, 3.333, 12.658], [0.189, 0.71, 8.661], [9.818, 6.382, 7.67], [8.874, 9.473, 12.059], [0.458, 9.828, 7.827], [9.933, 0.17, 5.535], [6.189, 1.152, 10.325], [9.016, 1.282, 6.252], [2.311, 4.587, 12.318], [6.062, 6.858, 6.028], [10.346, 0.217, 10.179], [9.345, 1.273, 7.872], [4.539, 5.926, 8.094], [3.539, 7.585, 9.939], [2.402, 7.455, 7.564], [9.894, 8.032, 10.08], [9.585, 5.311, 5.361], [1.275, 7.435, 15.048], [0.604, 5.819, 11.088], [4.741, 8.423, 7.615], [3.731, 8.745, 12.353], [7.489, 1.111, 14.187], [5.104, 2.772, 8.717], [9.248, 9.476, 10.508], [5.697, 9.625, 5.538], [1.774, 3.389, 8.071], [0.679, 2.928, 11.235], [5.662, 4.224, 6.603], [2.423, 3.501, 14.748], [3.788, 7.325, 8.37], [7.905, 9.724, 9.626], [4.471, 4.57, 22.303], [7.971, 9.822, 22.321], [6.22, 1.905, 21.206], [7.971, 0.79, 20.929], [2.862, 7.247, 18.98], [7.669, 9.993, 14.329], [6.222, 8.528, 22.69], [4.472, 3.316, 20.718], [7.974, 8.571, 20.736], [8.605, 5.091, 15.698], [5.096, 6.844, 16.518], [6.218, 5.717, 22.736], [6.217, 0.471, 22.742], [8.897, 5.15, 18.615], [6.294, 1.979, 19.001], [9.756, 3.31, 15.573], [7.742, 8.538, 18.523], [4.706, 6.205, 18.286], [6.246, 7.312, 19.112], [4.471, 0.789, 20.921], [8.623, 5.84, 13.759], [10.123, 0.726, 17.556], [4.47, 9.824, 22.318], [0.97, 0.79, 20.922], [0.97, 4.571, 22.308], [7.901, 3.516, 18.69], [4.473, 8.569, 20.735], [6.286, 8.119, 15.616], [7.969, 4.569, 22.307], [0.556, 2.004, 16.372], [2.72, 0.474, 22.739], [6.209, 9.464, 17.258], [0.942, 7.38, 16.684], [8.202, 2.438, 16.971], [2.722, 7.159, 21.215], [9.717, 3.278, 22.682], [9.695, 2.178, 19.066], [10.129, 10.063, 15.889], [4.398, 3.062, 18.589], [1.201, 8.269, 18.587], [9.724, 8.53, 22.692], [9.606, 6.133, 17.134], [6.003, 4.536, 18.519], [0.602, 0.186, 13.233], [7.971, 6.045, 20.923], [9.72, 1.908, 21.21], [6.333, 1.433, 15.306], [9.722, 7.161, 21.216], [2.722, 5.718, 22.736], [1.272, 10.155, 18.151], [7.216, 7.175, 14.118], [9.771, 7.656, 18.869], [2.718, 2.137, 19.11], [2.722, 3.278, 22.674], [0.966, 3.317, 20.724], [9.722, 0.473, 22.743], [2.721, 1.907, 21.205], [7.97, 3.318, 20.721], [8.303, 10.448, 18.133], [9.72, 5.718, 22.736], [0.972, 6.042, 20.922], [0.358, 4.596, 16.836], [0.971, 8.568, 20.734], [6.594, 0.932, 17.252], [0.971, 9.824, 22.317], [6.221, 7.16, 21.215], [6.219, 3.276, 22.675], [9.711, 9.607, 13.989], [3.488, 4.628, 17.799], [0.035, 4.442, 13.925], [4.472, 6.043, 20.918], [2.721, 8.53, 22.688], [0.921, 3.255, 18.843], [8.061, 7.585, 16.806], [10.298, 7.57, 14.33], [4.057, 3.961, 12.011], [5.136, 3.58, 13.555], [3.217, 0.49, 13.821], [2.86, 0.71, 18.006], [7.423, 8.253, 12.469], [2.181, 4.638, 16.45], [1.845, 1.109, 11.62], [1.176, 0.719, 14.952], [7.666, 4.302, 13.077], [4.201, 2.172, 14.842], [4.53, 1.671, 17.079]]}, "structure_after_r2SCAN": {"cell_angstrom": [10.5, 10.5, 28.0], "elements": "Si O O O O O Si Si Si O O Si O O O O Si O Si O O Si Si O O O Si O O Si O O Si Si O Si O Si O O Si Si Si O O O O O Si O O O O O O O O O Si O O O Si O Si O Si O O O Si O Hf Hf Hf O O O O O O O O O O O O Hf Hf Hf O O Hf Hf Hf O Hf Hf O Hf Hf O O O O O Hf O O O Hf Hf O Hf O O O Hf O Hf O O O O O O O O Hf O O O O O O Hf Hf Hf O Hf O O O O Li O O Li O O Li Li Li Eu Li O Eu O", "tags": "11100010111010010101100000010100011110001100100101010010101101101001010122221122211221111112112221212121112211112111221221111222221221212221112211111111111111", "positions_angstrom": [[9.844, 6.596, 10.662], [9.015, 5.444, 9.867], [5.546, 9.211, 10.222], [1.648, 9.165, 5.635], [3.771, 7.743, 5.257], [7.476, 1.032, 5.898], [3.87, 9.498, 13.795], [8.667, 5.42, 8.311], [2.003, 4.8, 13.778], [2.996, 10.203, 10.329], [6.203, 3.648, 11.022], [5.131, 8.196, 6.044], [7.255, 1.942, 12.788], [7.151, 5.95, 8.191], [3.136, 3.356, 7.2], [2.413, 6.19, 14.576], [9.757, 3.975, 6.289], [2.658, 8.802, 14.683], [4.71, 3.02, 7.172], [3.931, 2.427, 11.132], [2.022, 4.309, 9.39], [0.182, 9.459, 6.251], [2.316, 7.725, 5.953], [6.136, 0.165, 7.92], [9.752, 8.157, 5.914], [8.655, 4.036, 7.478], [6.038, 0.501, 6.361], [9.334, 2.132, 14.385], [9.465, 2.635, 5.484], [1.474, 4.445, 10.936], [4.958, 1.707, 6.234], [1.26, 6.576, 5.534], [10.224, 6.617, 6.099], [3.98, 9.018, 10.696], [5.263, 9.3, 14.577], [5.296, 2.46, 10.281], [9.047, 6.828, 12.025], [5.891, 5.716, 7.202], [1.317, 1.88, 8.502], [0.708, 3.971, 7.006], [6.471, 10.322, 9.472], [6.75, 3.491, 12.565], [0.189, 0.71, 8.661], [9.818, 6.382, 7.67], [9.032, 9.497, 12.1], [0.458, 9.828, 7.827], [9.933, 0.17, 5.535], [6.237, 1.154, 10.34], [9.016, 1.282, 6.252], [2.543, 4.801, 12.22], [6.062, 6.858, 6.028], [10.425, 0.252, 10.196], [9.345, 1.273, 7.872], [4.539, 5.926, 8.094], [3.59, 7.61, 9.945], [2.402, 7.455, 7.564], [9.952, 8.088, 10.023], [9.585, 5.311, 5.361], [1.697, 7.569, 15.052], [0.757, 5.906, 10.965], [4.741, 8.423, 7.615], [3.96, 8.797, 12.333], [7.914, 1.411, 14.169], [5.104, 2.772, 8.717], [9.336, 9.519, 10.529], [5.697, 9.625, 5.538], [1.774, 3.389, 8.071], [0.839, 3.054, 11.345], [5.662, 4.224, 6.603], [2.729, 3.647, 14.633], [3.788, 7.325, 8.37], [8.003, 9.798, 9.641], [5.004, 4.852, 22.236], [8.504, 10.104, 22.254], [6.754, 2.187, 21.139], [8.504, 1.072, 20.861], [3.38, 7.49, 18.935], [8.046, 10.298, 14.434], [6.756, 8.81, 22.623], [5.005, 3.599, 20.651], [8.508, 8.853, 20.668], [9.013, 5.262, 15.716], [5.586, 7.125, 16.504], [6.752, 5.999, 22.668], [6.751, 0.753, 22.675], [9.408, 5.393, 18.577], [6.817, 2.241, 18.95], [10.211, 3.504, 15.585], [8.245, 8.789, 18.472], [5.216, 6.449, 18.256], [6.755, 7.569, 19.062], [5.004, 1.071, 20.854], [8.961, 5.939, 13.775], [10.596, 0.918, 17.521], [5.004, 10.106, 22.25], [1.504, 1.073, 20.854], [1.504, 4.853, 22.241], [8.403, 3.772, 18.64], [5.006, 8.851, 20.667], [6.724, 8.422, 15.592], [8.502, 4.851, 22.239], [1.012, 2.158, 16.306], [3.254, 0.756, 22.672], [6.69, 9.73, 17.214], [1.417, 7.54, 16.688], [8.717, 2.659, 16.941], [3.256, 7.442, 21.148], [10.25, 3.56, 22.614], [10.219, 2.406, 19.008], [10.466, 10.228, 15.861], [4.916, 3.312, 18.533], [1.697, 8.48, 18.548], [10.257, 8.812, 22.624], [10.052, 6.364, 17.075], [6.521, 4.785, 18.473], [0.822, 0.12, 13.229], [8.505, 6.327, 20.856], [10.253, 2.19, 21.143], [6.786, 1.794, 15.299], [10.256, 7.443, 21.149], [3.256, 6.0, 22.669], [1.748, 10.35, 18.078], [7.73, 7.454, 14.168], [10.262, 7.906, 18.826], [3.237, 2.408, 19.065], [3.255, 3.56, 22.606], [1.499, 3.6, 20.657], [10.255, 0.755, 22.675], [3.254, 2.189, 21.137], [8.504, 3.6, 20.654], [8.777, 10.694, 18.108], [10.254, 6.0, 22.669], [1.506, 6.324, 20.855], [0.817, 4.818, 16.77], [1.504, 8.85, 20.667], [7.086, 1.191, 17.205], [1.504, 10.106, 22.25], [6.755, 7.442, 21.147], [6.753, 3.558, 22.608], [9.947, 9.587, 14.021], [4.028, 4.866, 17.71], [0.358, 4.684, 13.889], [5.005, 6.325, 20.85], [3.254, 8.812, 22.621], [1.446, 3.486, 18.772], [8.533, 7.83, 16.769], [10.682, 7.637, 14.403], [4.288, 4.126, 11.988], [5.426, 3.732, 13.47], [3.499, 0.597, 13.743], [3.369, 0.933, 17.992], [7.652, 8.187, 12.389], [2.66, 4.887, 16.379], [2.014, 1.168, 11.618], [1.418, 0.75, 14.913], [7.895, 4.522, 13.015], [4.534, 2.292, 14.805], [5.019, 1.865, 17.085]]}, "run_times": ["melt and quench of 2 cells with the learned potential PET-MAD, 64 runs (158 atoms): 2,385 to 8,023 s each on 4 vCPUs (AMD EPYC, Intel Xeon).", "r²SCAN relaxation in VASP, 128 runs (158 atoms): 841 to 3,343 s each on 16 vCPUs (AMD EPYC, Intel Xeon).", "HSE06 single point in VASP, 4 runs (158 atoms): 1,158 to 1,667 s each on 16 vCPUs (AMD EPYC, Intel Xeon)."]}